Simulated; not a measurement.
{"formula": "Bi14Mo5O36", "space_group": "C2", "property": "point defect", "of": {"defect": "interstitial Bi"}, "method": {"name": "r²SCAN supercell at one k-point, searched from several starting structures in PBEsol, corrected for its size, and set against HSE06's band edges", "program": "VASP 6.6.1, with our DFT code for the band edges and the permittivity, and pydefect 0.10.1 for the correction", "known_error": "This sort of defect wasn't checked systematically, but donors' levels deeper than 0.1 eV were 0.4 eV from measured ones on average, and anion vacancies' 0.6 eV; formation energies were 0.5 eV off for Schottky and Frenkel pairs, nearly all in halides, and a like calculation of neutral oxygen vacancies was 0.8 eV off."}, "notes": ["Charges from +3 to −3 were calculated, in a supercell of 110 atoms whose images lie 10.4 Å apart. There, at one mean-value k-point, away from Γ, VASP relaxed 22 defect structures with PBEsol, and then, with r²SCAN, the best at each charge that the defect held. A relaxation stops, often at its first step in the second functional, once it is predicted to gain under 4 meV more in the first or 8 meV in the second, and that gain is counted. One that runs out of steps may have up to 50 meV left. The size correction (after Kumagai and Oba) uses a static permittivity of 28 to 43 by axis.", "The band edges are HSE06's, by our DFT code, 3.6 eV apart. Aligned by the mean electrostatic potential, HSE06's valence-band top lies 0.49 eV below r²SCAN's, and its conduction-band bottom 0.30 eV above r²SCAN's, whose gap is 2.84 eV with the supercell's settings. These values leave out spin–orbit coupling, which narrows the ground state's gap by 0.10 eV. Unless it is said below, a deep level stays put while those edges move, so its depth changes by that edge's shift.", "Each charge's spin was chosen in PBEsol, at a k-point that splits degenerate levels, so a higher one may be the true one. Only its likeliest places were calculated, so a lower one may have been missed. Only the nearest neighbours are listed, so longer bonds may be left out."], "caution": "Some of these results are doubtful; see the notes after them.", "values": {"stable_charges": null, "transition_levels": null, "formation_energy_with_fermi_level_at_valence_band_top_eV": null, "formation_energy_with_fermi_level_in_mid_gap_eV": null}, "structure": {"cell": {"a": 34.482, "b": 5.665, "c": 8.664, "beta": 99.48}, "sites": [["Bi", "4c", 0.0263, 0, 0.327], ["Bi", "4c", 0.0518, 0.5, 0.6067], ["Bi", "4c", 0.1049, 0.4772, 0.2676], ["Bi", "4c", 0.1301, 0.9735, 0.557], ["Bi", "4c", 0.1805, 0.0077, 0.2252], ["Bi", "4c", 0.2101, 0.5616, 0.5322], ["Bi", "4c", 0.2414, 0.0032, 0.8111], ["Mo", "2a", 0, 0.4906, 0], ["Mo", "4c", 0.0813, 0.9862, 0.94], ["Mo", "4c", 0.1611, 0.5157, 0.9007], ["O", "2b", 0, 0.2136, 0.5], ["O", "2b", 0, 0.7106, 0.5], ["O", "4c", 0.0137, 0.3199, 0.8451], ["O", "4c", 0.0393, 0.6707, 0.0896], ["O", "4c", 0.0451, 0.8552, 0.7942], ["O", "4c", 0.0683, 0.1389, 0.1049], ["O", "4c", 0.0733, 0.2666, 0.4287], ["O", "4c", 0.0764, 0.7555, 0.4466], ["O", "4c", 0.1052, 0.1895, 0.8351], ["O", "4c", 0.1181, 0.7768, 0.0165], ["O", "4c", 0.1282, 0.6139, 0.7291], ["O", "4c", 0.1497, 0.2128, 0.3777], ["O", "4c", 0.1525, 0.7272, 0.3924], ["O", "4c", 0.1559, 0.3711, 0.0839], ["O", "4c", 0.1918, 0.3157, 0.819], ["O", "4c", 0.195, 0.7467, 0.9577], ["O", "4c", 0.198, 0.9095, 0.6251], ["O", "4c", 0.2317, 0.7313, 0.3422], ["O", "4c", 0.2329, 0.2142, 0.3064]], "relaxed_in": "r²SCAN", "starting_structure": "a calculated one from the Materials Project"}, "ground_state": {"method": "r²SCAN", "program": "our DFT code", "energy_above_hull_meV_per_atom": 1, "magnetic_order": "none"}, "notes_on_the_results": {"notes": ["The defect's levels aren't settled, since at a charge of −3 the whole cell rearranged. Started from the same rearrangement, the perfect supercell gains nothing that matters in PBEsol, so the rearrangement is the defect's own, and reaches too far for this cell.", "The study goes on without counting those runs of the defect, so none of the numbers below is settled. That leaves no calculated state at a charge of −3, though one there may be stable. It may lie far lower, so any formation energy below may be far too high, and any charge beyond those that were calculated is a guess. As the Fermi level rises through the gap, the defect's charge goes from +3 to +1, then −1, then −2. (+3/+1) lies 2.42 eV above the valence-band top and 1.21 eV below the conduction-band bottom. It takes more than one electron at once, but there the charge +2 lies 0.01 eV higher, so near that a negative U isn't shown. (+1/−1) lies 2.84 eV above the valence-band top and 0.79 eV below the conduction-band bottom. It takes more than one electron at once, but there the charge 0 lies 0.06 eV higher, so near that a negative U isn't shown. (−1/−2) lies 3.06 eV above the valence-band top and 0.57 eV below the conduction-band bottom.", "At a charge of +3, it has 7 O at 2.28 to 2.74 Å. At a charge of +1, it has 6 O at 2.32 to 2.72 Å, and 2 O atoms have moved 0.6 to 0.7 Å away from it. At a charge of −1, it has 2 O at 2.30 to 2.35 Å, and 2 O atoms have moved 1.0 to 1.1 Å off their sites. At a charge of −2, with one unpaired electron and 72% of the atoms' spin on one Mo, it has 2 O at 2.23 to 2.71 Å, and one Bi atom has moved 1.0 Å away from it.", "Formation energy, not settled: 1.51 eV with the Fermi level in mid-gap (−3.95 eV at the valence-band top and 2.37 eV at the conduction-band bottom), under the conditions of growth that favour the defect most, with a chemical potential, counted from the element at 0 K, of 0.00 eV for Bi, in equilibrium with elemental Bi. Under the conditions that favour it least, it costs 1.63 eV more. Where the energy is below zero, the defect would form until it had moved the Fermi level. These energies put the crystal 1 meV per atom above its competing phases of other formulas, which is within the functional's error, so it is taken as level with them, which narrows the chemical potentials' range or fixes them.", "At a charge of +1 the defect can capture a hole from the valence-band top, which frees 2.42 eV. Its luminescence isn't settled, since its levels aren't, so these numbers are only for information. The atoms then move, by 4.4 amu^½ Å in mass-weighted distance, and give 0.51 eV to phonons, so the emission peaks at 1.91 eV. Of that relaxation, 0.19 eV is the correction for the cell's size, mostly for the ions' polarisation beyond it. The motion and its forces are only those within the cell. By the forces that set off that motion, the phonons' mean energy is 47 meV, and so the Huang–Rhys factor is 11. That makes the band 0.36 eV wide at half its height in the cold, and 0.43 eV at 300 K. The two states' parabolas cross 1.8 eV up, which is the classical barrier to capture without light. Any error in HSE06's gap passes into these energies. This capture is at the level (+2/+1), 2.42 eV above the valence-band top and 1.22 eV below the conduction-band bottom. That isn't among the levels above, since the state at a charge of +2 misses being stable by 0.01 eV where it comes nearest. In that state, with one unpaired electron and 38% of the atoms' spin on one Bi, it has 6 O at 2.27 to 2.67 Å.", "At a charge of −3 at least one starting structure didn't settle, or rearranged the whole cell, and is left out. The search stops at a charge of +3, though the defect has more electrons to lose. So a level may be missing, and the formation energy too high where the Fermi level is low.", "These further numbers aren't settled. A state at a charge of −3 isn't counted, since the whole cell rearranged. If it is counted, then by r²SCAN's own states, at +3, +2, +1, 0, −1, −2 and −3, (+1/−3) lies 0.80 eV below the conduction-band bottom.", "The remaining notes are on the crystal's structure and ground state.", "Without spin–orbit coupling, a wide gap in r²SCAN of an oxide of Bi is typically within about 10% of the measured edge of absorption."]}, "run_times": {"this_property": ["Our DFT code, r²SCAN single point (55 atoms, 60 k-points): 52 s on 16 vCPUs (AMD EPYC).", "Our DFT code, HSE06 single point with band energies (55 atoms, 15 k-points, bands at 6 k-points): 11 min on 32 vCPUs (AMD EPYC).", "Our DFT code, r²SCAN single point with band energies (55 atoms, 25 k-points, bands at 4 k-points): 28 s on 16 vCPUs (AMD EPYC).", "Our DFT code, r²SCAN DFPT Γ-point phonons, permittivity and Born charges with their ground state (55 atoms, 25 k-points, further k-points of its own for the field's response): 16 min on 16 vCPUs (AMD EPYC).", "pydefect, finite-size charge corrections, 28 runs: 2 to 4 s each on 4 vCPUs (AMD EPYC), summing to 81 s.", "Its runs, timed or not, include those on the perfect crystal, and any on an element, but not those behind its hull of competing phases."]}}